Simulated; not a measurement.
{"material": "La on Ga₂AsSb(001)", "family": "semiconductors under one contact", "design": {"semiconductor": "Ga2AsSb", "face": "(001)", "contact": "La"}, "name": "La on Ga₂AsSb(001)", "semiconductor": "Ga2AsSb", "semiconductor_face": "(001)", "contact": "La", "contact_structure": "fcc", "contact_space_group": "Fm-3m", "spin": "none, so any magnetic order is left out", "terminating_element": null, "segregated_element": null, "method": "Periodic cells of alternating semiconductor and contact, each with two interfaces and its own orientation of the contact, which takes the strain. The learned potential PET-MAD chose each cell's endings and arrangement. Our DFT code then relaxed all but the semiconductor's middle in r²SCAN (PAW, 480 eV). A barrier joins r²SCAN's Fermi level to the bulk's HSE06 band edges through the electrostatic potential in that middle, with spin–orbit coupling in the valence edge. It and the interface energy are means of the cell's two interfaces. The interface energy is against the bulk semiconductor and the strained contact, whose strain energy is the learned potential's, at the chemical potentials given, which are in the middle of any range that is left free, and against the pure element for any added atoms. That with no reservoir has each cell at the potentials that favour it least, of those that the two crystals allow with the difference between the two mixed elements held as given. A relaxation has settled once its forces are under 0.12 eV/Å and the next step promises under 0.03 eV, or once they are under 0.35 eV/Å and two steps have gained under 0.03 eV.", "check_against_measurements": {"summary": "The calculated electron barriers were compared with 84 published values, for cleanly laid metals and a few silicides on 16 semiconductors, and their difference between two semiconductors under one contact was 0.42 eV off (root mean square), or 0.38 eV without two partly finished cases. Diamond, SiC, GaN and ZnO were then set aside, as their barriers had been 0.6 to 1.2 eV off in separate checks of changing the contact, and on the other eleven it was 0.30 eV off, against 0.58 eV for predicting none, with barriers that were 0.16 eV too low on average, and nearly 0.4 eV on ZnS, ZnTe and CdTe. The difference between two contacts on one III–V crystal was worse than predicting none, and so was that between two nitrides or other such compounds on Si or Ge. On Ge, counting a later comparison, six of the seven contacts that were calculated under 0.35 eV measure 0.49 to 0.60. The ordered alloys, InAs, GaSb, AlSb, AlP, BP, BAs, BeTe, CdSe, the polar faces of CdS, compound contacts on any of these but Si and Ge, hole barriers, interface energies and the effect of changing the face are unchecked.", "properties": {"electron barrier": {"bar": "missed, with an error in a change of 0.42 eV, against a bar of 0.40 and 1.50 for predicting no change, once two partly finished cases are counted", "least_change_taken_as_resolved": "0.45 eV"}}, "failed": {"a barrier's change between two contacts on one III–V crystal": "an error in a change of 0.22 eV, against a bar of 0.40 and 0.17 for predicting no change", "a barrier's change between two nitrides or other such compounds on Si or Ge": "an error in a change of 0.36 eV, against a bar of 0.40 and 0.26 for predicting no change"}}, "notes": ["arsenic's chemical potential is against its layers as r²SCAN relaxed them, which lie much further apart than in grey arsenic", "every interface is clean and at 0 K; the search lets the outer 3 to 4 Å of each crystal mix, which for a reactive metal can take up most or all of the contact, as that may be only 11 Å thick", "the search is short and can miss the lowest arrangement, and the barriers have no image lowering or band bending", "the k-mesh is shifted to leave out the zone's centre, so states at a band's very edge aren't sampled; a negative barrier means that the Fermi level lies in the band, and its size is rough", "VASP supplied the band edges' small steps from the k-mesh to the true extrema, and the spin–orbit shift", "the two mixed elements' chemical potentials differ as the energies of formation of GaAs and GaSb do, or as nearly as the contact allows", "Ga₂AsSb is an ordered crystal, which stands for the alloy with equal parts", "a parent compound's calculated gap is 0.2 to 0.4 eV too narrow, so this crystal's is probably narrower than the real alloy's"], "caution": "Some of these results are doubtful; see the notes after them.", "electron_barrier_eV": -0.21, "hole_barrier_eV": 0.62, "hse06_band_gap_eV": 0.41, "interface_energy_J_per_m2": -4.08, "interface_energy_with_no_reservoir_J_per_m2": -3.9, "values_are": "means over the cells", "cells_without_a_result": 0, "barrier_standard_error_eV": 0.14, "barrier_standard_error_is": "from the 0.14 eV by which such a contact's cells usually scatter", "chemical_potentials_against_the_elements_eV": {"Ga": -0.2, "As": -0.63, "Sb": -0.2, "La": 0.0}, "cells": [{"contact_face": "(100)", "contact_strains_percent": [-0.1, -0.1], "area_angstrom2": 69.7, "formula": "As21Ga32La28Sb19", "electron_barrier_eV": -0.21, "hole_barrier_eV": 0.62, "interface_energy_J_per_m2": -4.08, "rough_electron_barriers_at_the_semiconductors_upper_and_lower_faces_from_the_field_in_its_middle_eV": [-0.33, -0.09], "k_mesh": [4, 4, 1], "largest_force_eV_per_angstrom": 0.096, "relaxation_settled": true, "thickest_mixed_layer_angstrom": 8.1, "contact_atoms": 28, "contact_atoms_over_3.6_angstrom_from_the_semiconductors": 0, "structure_from_the_learned_potential": {"lattice_angstrom": [[8.351, 0.0, 0.0], [0.0, 8.351, 0.0], [2.722, 0.16, 39.889]], "species": ["As", "As", "Sb", "As", "La", "La", "La", "La", "La", "As", "Ga", "Ga", "Sb", "Ga", "La", "Sb", "La", "La", "La", "Sb", "Sb", "Sb", "Ga", "Ga", "Ga", "Ga", "Ga", "As", "As", "As", "As", "Ga", "Ga", "Ga", "Ga", "Sb", "Sb", "Sb", "Sb", "Ga", "Ga", "Ga", "Ga", "As", "As", "As", "As", "Ga", "Ga", "Ga", "Ga", "Sb", "Sb", "Sb", "Sb", "Ga", "Ga", "Ga", "Ga", "As", "As", "As", "As", "Ga", "Ga", "Ga", "Ga", "Sb", "Sb", "Sb", "Sb", "Ga", "Ga", "Ga", "Ga", "La", "La", "La", "La", "As", "As", "As", "La", "La", "La", "La", "La", "Sb", "As", "As", "La", "La", "La", "La", "La", "La", "La", "La", "La", "La"], "cartesian_positions_angstrom": [[5.919, 7.48, -19.254], [1.197, 1.297, -17.568], [5.089, 2.996, -17.86], [1.83, 5.833, -17.766], [3.996, 7.986, -16.898], [7.145, 5.368, -17.152], [2.7, 3.569, -15.963], [7.04, 1.711, -15.695], [1.249, 7.439, -15.049], [6.376, 7.216, -15.035], [0.175, 4.164, -14.394], [4.23, 5.891, -14.415], [3.903, 1.386, -13.876], [0.449, 1.855, -13.23], [6.129, 4.035, -12.45], [0.264, 6.102, -12.384], [6.342, -0.001, -12.137], [2.509, 4.0, -11.958], [2.225, 8.339, -11.102], [8.344, 2.266, -10.491], [4.578, 6.18, -10.281], [4.45, 2.127, -10.218], [7.694, 6.258, -9.937], [8.227, 0.065, -8.827], [8.258, 4.277, -8.683], [4.323, 8.345, -8.599], [4.245, 4.154, -8.544], [6.328, 8.383, -7.209], [6.289, 4.139, -7.181], [2.062, 0.001, -7.431], [2.053, 4.19, -7.349], [6.275, 6.253, -5.874], [6.263, 2.092, -5.84], [2.077, 6.271, -5.951], [2.082, 2.095, -5.96], [8.351, 6.264, -4.326], [0.0, 2.088, -4.326], [4.176, 6.264, -4.326], [4.176, 2.088, -4.326], [0.0, 0.0, -2.748], [0.0, 4.176, -2.748], [4.176, 0.0, -2.748], [4.176, 4.176, -2.748], [6.264, 8.351, -1.374], [6.264, 4.176, -1.374], [2.088, 0.0, -1.374], [2.088, 4.176, -1.374], [6.264, 6.264, 0.0], [6.264, 2.088, 0.0], [2.088, 6.264, 0.0], [2.088, 2.088, 0.0], [8.351, 6.264, 1.579], [0.0, 2.088, 1.579], [4.176, 6.264, 1.579], [4.176, 2.088, 1.579], [0.0, 0.0, 3.158], [0.0, 4.176, 3.158], [4.176, 0.0, 3.158], [4.176, 4.176, 3.158], [6.264, 8.351, 4.531], [6.264, 4.176, 4.531], [2.088, 0.0, 4.531], [2.088, 4.176, 4.531], [6.299, 6.245, 5.912], [6.291, 2.106, 5.83], [1.979, 6.261, 5.892], [2.045, 2.093, 5.933], [4.141, 6.198, 7.447], [4.267, 2.122, 7.494], [8.247, 2.212, 7.611], [8.295, 6.131, 7.709], [7.45, -0.002, 8.904], [4.614, 8.256, 9.06], [5.015, 4.261, 9.04], [8.208, 4.133, 9.704], [2.116, 1.884, 9.922], [2.272, 6.375, 10.237], [5.949, 2.002, 10.773], [6.359, 6.286, 11.049], [8.38, 0.279, 11.412], [3.612, 4.008, 11.442], [4.174, 8.004, 12.385], [0.451, 3.568, 12.832], [1.57, 7.709, 13.844], [4.283, 5.342, 14.08], [3.679, 2.286, 13.953], [6.434, 0.456, 14.24], [7.48, 5.796, 14.762], [0.769, 1.844, 15.302], [2.845, 7.018, 16.555], [5.578, 6.327, 17.377], [1.516, 4.429, 16.789], [6.642, 3.177, 16.616], [3.618, 1.548, 16.954], [0.178, 8.119, 17.523], [3.282, 7.422, 19.796], [6.868, 5.402, 20.018], [4.063, 3.754, 20.072], [1.638, 1.893, 20.225], [6.077, 1.2, 20.058]]}, "structure_relaxed_in_r2scan": {"lattice_angstrom": [[8.351, 0.0, 0.0], [0.0, 8.351, 0.0], [2.824, 0.014, 40.027]], "species": ["As", "As", "Sb", "As", "La", "La", "La", "La", "La", "As", "Ga", "Ga", "Sb", "Ga", "La", "Sb", "La", "La", "La", "Sb", "Sb", "Sb", "Ga", "Ga", "Ga", "Ga", "Ga", "As", "As", "As", "As", "Ga", "Ga", "Ga", "Ga", "Sb", "Sb", "Sb", "Sb", "Ga", "Ga", "Ga", "Ga", "As", "As", "As", "As", "Ga", "Ga", "Ga", "Ga", "Sb", "Sb", "Sb", "Sb", "Ga", "Ga", "Ga", "Ga", "As", "As", "As", "As", "Ga", "Ga", "Ga", "Ga", "Sb", "Sb", "Sb", "Sb", "Ga", "Ga", "Ga", "Ga", "La", "La", "La", "La", "As", "As", "As", "La", "La", "La", "La", "La", "Sb", "As", "As", "La", "La", "La", "La", "La", "La", "La", "La", "La", "La"], "cartesian_positions_angstrom": [[5.846, 7.629, -19.4], [1.16, 1.34, -17.723], [5.1, 2.887, -17.937], [1.851, 5.905, -17.855], [3.99, 7.993, -16.937], [7.165, 5.306, -17.277], [2.697, 3.555, -16.116], [7.033, 1.699, -15.783], [1.269, 7.499, -15.108], [6.401, 7.18, -15.159], [0.212, 4.254, -14.467], [4.201, 5.976, -14.395], [3.906, 1.416, -13.983], [0.251, 1.916, -13.229], [6.132, 4.027, -12.619], [0.308, 6.088, -12.408], [6.308, -0.005, -12.324], [2.634, 4.001, -12.218], [2.324, 8.393, -11.33], [8.472, 2.226, -10.479], [4.643, 6.193, -10.233], [4.516, 2.143, -10.243], [7.531, 6.225, -9.978], [8.21, 0.011, -8.894], [8.244, 4.267, -8.735], [4.293, 8.374, -8.609], [4.247, 4.135, -8.545], [6.321, 8.385, -7.224], [6.295, 4.127, -7.169], [2.031, -0.012, -7.439], [2.036, 4.193, -7.361], [6.279, 6.258, -5.888], [6.264, 2.075, -5.841], [2.078, 6.272, -5.961], [2.074, 2.086, -5.98], [8.351, 6.264, -4.326], [0.0, 2.088, -4.326], [4.176, 6.264, -4.326], [4.176, 2.088, -4.326], [0.0, 0.0, -2.748], [0.0, 4.176, -2.748], [4.176, 0.0, -2.748], [4.176, 4.176, -2.748], [6.264, 8.351, -1.374], [6.264, 4.176, -1.374], [2.088, 0.0, -1.374], [2.088, 4.176, -1.374], [6.264, 6.264, 0.0], [6.264, 2.088, 0.0], [2.088, 6.264, 0.0], [2.088, 2.088, 0.0], [8.351, 6.264, 1.579], [0.0, 2.088, 1.579], [4.176, 6.264, 1.579], [4.176, 2.088, 1.579], [0.0, 0.0, 3.158], [0.0, 4.176, 3.158], [4.176, 0.0, 3.158], [4.176, 4.176, 3.158], [6.264, 8.351, 4.531], [6.264, 4.176, 4.531], [2.088, 0.0, 4.531], [2.088, 4.176, 4.531], [6.3, 6.245, 5.915], [6.306, 2.105, 5.891], [1.953, 6.268, 5.9], [2.019, 2.08, 5.96], [4.13, 6.259, 7.414], [4.231, 2.157, 7.51], [8.284, 2.238, 7.66], [8.301, 6.064, 7.688], [7.479, -0.035, 8.84], [4.707, 8.282, 9.003], [5.046, 4.325, 8.986], [8.339, 4.187, 9.857], [2.176, 1.853, 10.136], [2.192, 6.434, 10.262], [6.009, 2.085, 10.711], [6.307, 6.286, 11.191], [8.334, 0.249, 11.409], [3.732, 4.181, 11.374], [4.063, 8.238, 12.346], [0.39, 3.486, 12.759], [1.552, 7.722, 13.862], [4.158, 5.515, 14.108], [3.582, 2.584, 13.908], [6.354, 0.49, 14.244], [7.433, 5.813, 14.641], [0.697, 1.804, 15.338], [2.618, 7.002, 16.69], [5.424, 6.36, 17.135], [1.38, 4.374, 16.875], [6.582, 3.276, 16.547], [3.488, 1.49, 17.024], [-0.07, 8.012, 17.525], [3.254, 7.286, 19.848], [7.044, 5.262, 20.135], [4.028, 3.693, 20.141], [1.673, 1.962, 19.981], [6.09, 1.221, 19.955]]}}], "notes_on_the_results": {"notes": ["in cell 1 the two interfaces together are rich in the semiconductor's anions, as the search could choose among a face's endings and add atoms; a real contact with fewer to draw on could have another barrier", "in cell 1 none of the contact's atoms is clear of the semiconductor's, so the Fermi level is the reacted layer's, which needn't be a metal", "at electron barriers under 0.19 eV the Fermi level is inside r²SCAN's own conduction band, whose electrons may hold the barrier up", "in its cell the two crystals have mixed, so the interface isn't abrupt: the barrier there is that of the mixed layer found, and not of the contact's own crystal and face, and the interface energy includes the heat of that reaction, as far as this thin cell and short search let it go", "the search could add or remove atoms at the chemical potentials given, as if from a reservoir, and the interface energy includes what that gained; had the two crystals been their only source, with pure elements left over or the alloy's proportions shifted, the same cells would give −3.90 J/m², or less if those elements reacted in turn", "in cell 1 the thin contact has sheared, changed its structure or lost its order, as most atoms in its middle have left its crystal's sites, and the interface energy includes what that gained", "along (001) this ordered alloy is a stack of pure planes, and the search tried only three of each face's four endings, so which parent compound's layer meets the contact, and a surplus of up to a plane, may come from that limit or from only a slight preference"]}, "run_times": ["structure search with the learned potential PET-MAD (100 atoms): 591 s on 16 vCPUs (AMD EPYC).", "r²SCAN relaxation in our DFT code (100 atoms): 297 s on 16 vCPUs (AMD EPYC).", "r²SCAN single point in our DFT code (100 atoms): 948 s on 16 vCPUs (AMD EPYC)."]}